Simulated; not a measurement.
{"formula": "KHoBeF6", "space_group": "P2_1/m", "property": "phonon spectrum", "method": {"name": "harmonic phonons by finite displacements in r²SCAN", "program": "Our DFT code for the forces and phonopy 4.13 for the interpolation, with our own scripts for the force constants and sums", "known_error": "In our tests of r²SCAN on insulators without moments, the highest optical frequency at Γ, without any longitudinal shift, was typically 1.3% from the measured one (91 crystals) and the entropy at 298 K 1.2% (62), with nine in ten within about 6 and 4%, but one soft polar mode was 30% too low."}, "notes": ["The force constants are from frozen waves at 8 distinct wavevectors, on a superlattice that is at least 11 Å across.", "The LO–TO splitting is from Born charges and ε∞ found by perturbation theory in our DFT code with r²SCAN.", "The optical frequencies at Γ are without the shift of the longitudinal modes.", "The sums over the modes are given whether or not the crystal survives to each temperature, and leave out anharmonicity and thermal expansion.", "The sums also lack the part of the 4f electrons that are held in the core.", "An instability between the calculated wavevectors could be missed, as could a weak one to a uniform strain.", "The Debye temperature is that of a Debye spectrum with the same mean frequency, and can lie far from the usual one, which rests on the sound waves.", "The dispersion's lines are in the reciprocal axes of the conventional cell, and run from Γ up to the wave that doubles the primitive cell. A point with * is interpolated, which is least sure for the lowest branches, and can make a real mode imaginary. At ζ = 0 the longitudinal modes have their shift for that direction.", "Wavevectors q are in the reciprocal axes of the conventional cell.", "Our tests of these vibrations against measurement had no crystal with a partly filled 4f shell in the core.", "The remaining notes are on the crystal's structure and ground state.", "Ho is calculated as trivalent, with its 4f electrons held in the core, so their moment and levels are left out. Its PAW file is pslibrary's, regenerated with an added f projector that was set by agreement with VASP.", "The gap in r²SCAN is usually too narrow, but the 4f levels that are left out, above all Pr's and Tb's, can really lie inside a wide gap, and make the real one narrower still."], "structure": {"cell": {"a": 6.29, "b": 5.781, "c": 6.936, "beta": 112.89}, "sites": [["K", "2e", 0.0701, 0.25, 0.2078], ["Ho", "2e", 0.3867, 0.25, 0.8212], ["Be", "2e", 0.7668, 0.25, 0.5357], ["F", "2e", 0.5509, 0.25, 0.5856], ["F", "2e", 0.9878, 0.25, 0.7413], ["F", "4f", 0.2291, 0.5351, 0.5964], ["F", "4f", 0.3202, 0.5019, 0.0377]], "relaxed_in": "r²SCAN", "starting_structure": "a calculated one from the Materials Project"}, "values": {"has_imaginary_modes": false, "highest_frequency_cm-1": 934, "optical_frequencies_at_gamma_cm-1": [64, 64, 98, 99, 107, 108, 114, 115, 115, 122, 146, 148, 156, 156, 159, 182, 190, 191, 195, 205, 209, 212, 213, 236, 241, 252, 260, 281, 294, 301, 303, 331, 346, 347, 381, 394, 399, 404, 406, 423, 430, 431, 466, 603, 625, 782, 782, 804, 804, 860, 861], "highest_longitudinal_frequency_at_gamma_cm-1": 934, "frequencies_at_zone_boundary_cm-1": {"q = (0, 0, 1/2)": [26, 63, 65, 68, 75, 92, 97, 104, 106, 110, 114, 118, 122, 138, 141, 144, 153, 159, 183, 193, 194, 199, 203, 212, 214, 238, 248, 254, 258, 266, 269, 295, 305, 325, 329, 336, 348, 381, 393, 400, 403, 424, 428, 432, 453, 460, 603, 627, 781, 782, 803, 823, 862, 912], "q = (1/2, 0, 0)": [44, 56, 75, 80, 80, 87, 94, 109, 114, 115, 120, 124, 124, 130, 136, 149, 158, 163, 179, 189, 191, 195, 202, 206, 214, 217, 244, 245, 265, 280, 284, 288, 288, 330, 334, 342, 361, 379, 391, 391, 405, 426, 428, 432, 436, 460, 610, 617, 786, 789, 799, 823, 876, 898], "q = (1/2, 0, 1/2)": [47, 56, 63, 67, 84, 85, 88, 102, 111, 114, 119, 123, 127, 135, 142, 149, 165, 166, 166, 192, 195, 201, 202, 206, 213, 214, 227, 245, 264, 284, 286, 287, 295, 331, 335, 336, 361, 373, 380, 394, 409, 425, 426, 435, 453, 456, 610, 618, 778, 785, 799, 824, 859, 920], "q = (0, 1/2, 1/2)": [66, 66, 72, 72, 84, 84, 105, 105, 120, 120, 129, 129, 141, 141, 154, 154, 161, 161, 175, 175, 194, 194, 196, 196, 218, 218, 237, 237, 276, 276, 281, 281, 302, 302, 335, 335, 384, 384, 396, 396, 401, 401, 431, 431, 453, 453, 614, 614, 795, 795, 824, 824, 862, 862], "q = (0, 1/2, 0)": [68, 68, 80, 80, 96, 96, 107, 107, 116, 116, 130, 130, 132, 132, 148, 148, 162, 162, 173, 173, 189, 189, 199, 199, 211, 211, 251, 251, 278, 278, 284, 284, 299, 299, 340, 340, 384, 384, 390, 390, 403, 403, 429, 429, 458, 458, 612, 612, 787, 787, 835, 835, 864, 864], "q = (1/2, 1/2, 1/2)": [77, 77, 84, 84, 87, 87, 96, 96, 110, 110, 128, 128, 134, 134, 146, 146, 167, 167, 180, 180, 186, 186, 199, 199, 220, 220, 248, 248, 262, 262, 298, 298, 308, 308, 346, 346, 358, 358, 388, 388, 404, 404, 435, 435, 461, 461, 611, 611, 783, 783, 804, 804, 893, 893], "q = (1/2, 1/2, 0)": [78, 78, 83, 83, 88, 88, 91, 91, 104, 104, 130, 130, 131, 131, 148, 148, 168, 168, 181, 181, 189, 189, 200, 200, 220, 220, 242, 242, 266, 266, 303, 303, 308, 308, 343, 343, 361, 361, 389, 389, 405, 405, 432, 432, 460, 460, 611, 611, 781, 781, 808, 808, 895, 895]}, "dispersion_cm-1": {"(ζ, 0, 0)": {"ζ = 0": [0, 0, 0, 64, 64, 98, 103, 107, 108, 114, 115, 115, 145, 146, 148, 156, 157, 159, 182, 191, 195, 205, 209, 212, 212, 213, 236, 243, 252, 260, 282, 294, 303, 331, 346, 347, 347, 381, 395, 399, 404, 423, 425, 430, 431, 466, 603, 625, 782, 782, 804, 842, 860, 898], "ζ = 1/4*": [28, 37, 59, 65, 75, 91, 97, 101, 114, 116, 121, 122, 131, 140, 148, 148, 153, 164, 182, 191, 195, 197, 202, 207, 217, 220, 238, 248, 258, 263, 284, 288, 301, 331, 340, 341, 355, 380, 393, 397, 405, 424, 427, 429, 434, 463, 606, 622, 784, 785, 802, 832, 871, 897], "ζ = 1/2": [44, 56, 75, 80, 80, 87, 94, 109, 114, 115, 120, 124, 124, 130, 136, 149, 158, 163, 179, 189, 191, 195, 202, 206, 214, 217, 244, 245, 265, 280, 284, 288, 288, 330, 334, 342, 361, 379, 391, 391, 405, 426, 428, 432, 436, 460, 610, 617, 786, 789, 799, 823, 876, 898]}, "(0, ζ, 0)": {"ζ = 0": [0, 0, 0, 64, 67, 98, 99, 108, 114, 114, 115, 115, 122, 146, 148, 156, 156, 159, 182, 190, 191, 205, 208, 209, 212, 227, 241, 252, 260, 264, 281, 294, 301, 303, 346, 347, 381, 385, 394, 399, 404, 406, 423, 430, 434, 466, 603, 625, 782, 804, 804, 860, 861, 864], "ζ = 1/4*": [33, 47, 71, 79, 79, 92, 99, 104, 111, 116, 123, 125, 131, 139, 146, 150, 158, 163, 174, 184, 195, 197, 198, 206, 210, 221, 243, 258, 266, 273, 280, 293, 296, 304, 342, 344, 383, 384, 393, 395, 403, 404, 424, 431, 446, 463, 605, 621, 783, 796, 817, 851, 861, 866], "ζ = 1/2": [68, 68, 80, 80, 96, 96, 107, 107, 116, 116, 130, 130, 132, 132, 148, 148, 162, 162, 173, 173, 189, 189, 199, 199, 211, 211, 251, 251, 278, 278, 284, 284, 299, 299, 340, 340, 384, 384, 390, 390, 403, 403, 429, 429, 458, 458, 612, 612, 787, 787, 835, 835, 864, 864]}, "(0, 0, ζ)": {"ζ = 0": [0, 0, 0, 64, 64, 98, 107, 108, 114, 114, 115, 115, 123, 146, 148, 156, 157, 159, 182, 191, 195, 199, 209, 212, 213, 236, 240, 252, 258, 260, 287, 294, 303, 305, 331, 346, 347, 381, 394, 399, 404, 423, 430, 431, 441, 471, 603, 625, 782, 782, 804, 823, 860, 913], "ζ = 1/4*": [34, 34, 49, 52, 75, 94, 98, 105, 110, 110, 115, 119, 132, 141, 144, 150, 151, 159, 185, 191, 195, 199, 206, 209, 215, 237, 246, 251, 259, 261, 281, 294, 305, 311, 333, 341, 348, 381, 393, 400, 403, 423, 429, 431, 445, 468, 603, 626, 782, 782, 803, 823, 861, 913], "ζ = 1/2": [26, 63, 65, 68, 75, 92, 97, 104, 106, 110, 114, 118, 122, 138, 141, 144, 153, 159, 183, 193, 194, 199, 203, 212, 214, 238, 248, 254, 258, 266, 269, 295, 305, 325, 329, 336, 348, 381, 393, 400, 403, 424, 428, 432, 453, 460, 603, 627, 781, 782, 803, 823, 862, 912]}}, "density_of_states": {"bin_width_cm-1": 50, "percent_of_modes": [1, 12, 16, 12, 10, 9, 7, 7, 9, 3, 0, 0, 4, 0, 0, 4, 3, 3, 1]}, "mean_frequency_cm-1": 311, "mean_frequency_by_element_cm-1": {"K": 115, "Ho": 149, "Be": 727, "F": 301}, "debye_temperature_of_the_mean_frequency_K": 596, "widest_gap_cm-1": 149, "branch_groups": [{"branches": 46, "range_cm-1": [0, 472], "kinetic_energy_percent": {"F": 71, "Ho": 13, "K": 13}}, {"branches": 2, "range_cm-1": [603, 627], "kinetic_energy_percent": {"F": 98}}, {"branches": 6, "range_cm-1": [776, 934], "kinetic_energy_percent": {"Be": 80, "F": 20}}], "zero_point_energy_meV_per_atom": 57.8, "vibrational_free_energy_meV_per_atom": {"50 K": 57, "100 K": 55, "200 K": 43, "298 K": 22, "600 K": -80, "1000 K": -272}, "vibrational_entropy_J_per_K_mol_atoms": {"50 K": 2.1, "100 K": 7.2, "200 K": 16.8, "298 K": 24.2, "600 K": 39.6, "1000 K": 51.8}, "isochoric_heat_capacity_J_per_K_mol_atoms": {"50 K": 4.5, "100 K": 10.4, "200 K": 17.1, "298 K": 20.1, "600 K": 23.4, "1000 K": 24.3}, "isochoric_specific_heat_at_298_K_J_per_g_K": 0.554, "mean_on_site_force_constant_N_per_m": {"K": 34, "Ho": 298, "Be": 305, "F": 133}, "rms_displacement_along_one_axis_at_298_K_Å": {"K": 0.135, "Ho": 0.075, "Be": 0.09, "F": 0.122}, "rms_displacement_along_one_axis_at_0_K_Å": {"K": 0.064, "Ho": 0.031, "Be": 0.059, "F": 0.065}, "rms_displacement_by_axis_at_298_K_Å": {"K": {"a": 0.128, "b": 0.133, "c": 0.136}, "Ho": {"a": 0.08, "b": 0.071, "c": 0.076}, "Be": {"a": 0.09, "b": 0.092, "c": 0.088}, "F": {"a": 0.105, "b": 0.13, "c": 0.126}}}, "ground_state": {"method": "r²SCAN", "program": "our DFT code", "energy_above_hull_meV_per_atom": 0, "magnetic_order_without_4f_moments": "none"}, "notes_on_the_results": {"notes": ["The zone's boundary is listed only where a wave doubles the cell. The softest mode there has 90% of its kinetic energy on F. F moves furthest."]}, "run_times": {"this_property": ["Our DFT code, r²SCAN single point, 33 runs (18 atoms, 48 k-points): 18 to 23 s each on 4 vCPUs (AMD EPYC), summing to 11 min.", "Our DFT code, r²SCAN single point, 104 runs (36 atoms, 24 k-points): 12 to 26 s each on 16 vCPUs, summing to 28 min.", "Our DFT code, r²SCAN DFPT permittivity and Born charges with their ground state (18 atoms, 40 k-points): 77 s on 16 vCPUs (AMD EPYC).", "phonopy, phonon spectrum and thermal properties from given force constants (18 atoms): 15 s on 4 vCPUs (Intel Xeon).", "phonopy, phonon density of states from given force constants (18 atoms): 6 s on 4 vCPUs (Intel Xeon).", "phonopy, phonon dispersion from given force constants (18 atoms): 2 s on 4 vCPUs (Intel Xeon).", "Together these used 8.7 vCPU-hours."]}}